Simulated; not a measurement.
{"formula": "NaIn(CO3)2", "space_group": "R-3", "property": "orbital make-up of the electronic states", "method": {"name": "r²SCAN, with Löwdin's projections of the states", "program": "our DFT code", "known_error": "In our tests on 61 crystals, our DFT code and VASP agreed within 0.05 eV on a centre and 1 point on a share nine times in ten, but another choice of orbitals often changes a share by 10 to 60% of itself, and typically moves a centre by 0.1 eV, or by 0.3 for an early metal's d and 0.7 for a metal's p."}, "notes": ["Our DFT code projects the states on free atoms' orbitals, made orthogonal by Löwdin's method, and our own script averages over energy, so counts and shares are approximate.", "A shell's centre is the mean energy of the middle 80% of its filled states, over all its element's atoms, and its marks are the means around their 10% and 90% points. Its count includes its share of the bonds, so a formally empty shell has one too.", "What a shell has below the lowest energy that is counted, as in the 2s bands of N, O and F, is left out, so its count can be short.", "Energies are from the valence-band top, and states are counted down to −12 eV, or −17 for In 5s. A shell may have gaps between its marks, so its centre is a mean and needn't be a level. Weight in a distant band can pull a mark far out, and the centre too.", "The shares of the highest filled and the lowest empty state are means over any states that are degenerate with them. Those within 0.3 eV can differ, since a flatter band nearby can outweigh that state.", "The rest of the states lies in shells that aren't named, such as most elements' outer s, or in no orbital, as between the atoms. Most metals' empty p shells aren't projected on, so their neighbours' counts and shares take in part of that weight.", "These states are calculated without spin–orbit coupling, which would split In 5p.", "The remaining notes are on the crystal's structure and ground state.", "The gap in r²SCAN is typically 20 to 30% too narrow, by our tests."], "structure": {"cell": {"a": 4.867, "c": 16.334}, "sites": [["Na", "3a", 0, 0, 0], ["In", "3b", 0, 0, 0.5], ["C", "6c", 0, 0, 0.2418], ["O", "18f", 0.0143, 0.2708, 0.2428]], "relaxed_in": "r²SCAN", "starting_structure": "a calculated one from the Alexandria database"}, "values": {"filled_shells": {"In 5s": {"electrons_per_atom": 0.5, "centre_eV": -6.46, "lower_mark_eV": -9.0, "upper_mark_eV": -2.2}, "In 5p": {"electrons_per_atom": 0.8, "centre_eV": -5.4, "lower_mark_eV": -8.3, "upper_mark_eV": -1.9}, "C 2p": {"electrons_per_atom": 1.4, "centre_eV": -5.9, "lower_mark_eV": -6.8, "upper_mark_eV": -4.8}, "O 2p": {"electrons_per_atom": 4.7, "centre_eV": -3.07, "lower_mark_eV": -7.2, "upper_mark_eV": -0.6}}, "shares_within_0.3_eV_of_the_valence_band_top_percent": {"O 2p": 98, "the rest": 2}, "shares_within_0.3_eV_of_the_conduction_band_bottom_percent": {"In 5s": 43, "C 2p": 18, "O 2p": 17, "In 5p": 1, "the rest": 21}, "shares_of_the_highest_filled_state_percent": {"O 2p": 98, "the rest": 2}, "shares_of_the_lowest_empty_state_percent": {"In 5s": 47, "C 2p": 22, "O 2p": 16, "the rest": 15}}, "ground_state": {"method": "r²SCAN", "program": "our DFT code", "energy_above_hull_meV_per_atom": 0, "magnetic_order": "none"}, "run_times": {"this_property": ["Our DFT code, r²SCAN single point with density of states (10 atoms, 6×6×6 k-mesh, 14×14×14 k-mesh for the density of states): 21 s on 16 vCPUs (Intel Xeon)."]}}